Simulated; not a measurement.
{"formula": "SnSe2", "space_group": "P-3m1", "property": "dielectric response", "method": {"name": "r²SCAN perturbation theory for the field, and r²SCAN+rVV10 finite displacements for the vibrations, at 0 K", "program": "dft", "known_error": "In our tests against measurements, in r²SCAN, electronic permittivities of main-group and closed-shell compounds were typically 4% too high (65 crystals), and static ones under 20 were 4% off (85, mostly measured at room temperature)."}, "notes": ["In our tests on crystals that have gaps under 1.5 eV and no Pb or Bi, the electronic permittivity was up to 40% off.", "The indices and the reflectance, at normal incidence, hold well below the gap and above the vibrations, and the polarisability is by Clausius and Mossotti's relation. A single permittivity is a mean over directions, and the single index and the reflectance follow from the mean electronic permittivity. The principal indices are listed lowest first, and the birefringence is their spread.", "Tensors have x along a and y in the plane of a and b, and a Born tensor is that of the atom at its site's listed position, with a row for each direction of the field.", "The listed frequencies are harmonic, at Γ and transverse, with each degenerate set given once. Stability away from Γ wasn't calculated.", "The values leave out spin–orbit coupling."], "caution": "The crystal's structure or ground state is in some doubt; see the notes after the results.", "structure": {"cell": {"a": 3.825, "c": 6.233}, "sites": [["Sn", "1a", 0, 0, 0], ["Se", "2d", "1/3", "2/3", 0.2529]], "relaxed_in": "r²SCAN+rVV10", "starting_structure": "a measured one from the Crystallography Open Database"}, "values": {"static_permittivity": 16.6, "electronic_permittivity": 9.21, "ionic_permittivity": 7.38, "refractive_index": 3.03, "principal_refractive_indices": [2.752, 3.166, 3.166], "birefringence": 0.414, "reflectance_below_the_gap": 0.254, "electronic_polarisability_Å3_per_formula_unit": 13.8, "static_permittivity_tensor": [[20.8, 0, 0], [0, 20.8, 0], [0, 0, 8.11]], "electronic_permittivity_tensor": [[10.0, 0, 0], [0, 10.0, 0], [0, 0, 7.57]], "born_charges_e": [{"site": "Sn", "mean": 4.0, "tensor": [[5.05, 0, 0], [0, 5.05, 0], [0, 0, 1.91]]}, {"site": "Se", "mean": -2.0, "tensor": [[-2.53, 0, 0], [0, -2.53, 0], [0, 0, -0.95]]}], "infrared_active_frequencies_cm-1": [147, 250], "permittivity_that_each_adds": [7.2, 0.18], "other_optical_frequencies_cm-1": [122, 190], "highest_polar_longitudinal_frequency_cm-1": 259}, "measured": ["Measured: electronic permittivity 9.4 (along c).", "Measured: electronic permittivity 10.7 (in the basal plane, infrared reflectivity).", "Measured: electronic permittivity 10.7 (in the basal plane).", "Measured: refractive index 2.88 (along c).", "Measured: refractive index 3.26 (in the basal plane).", "Measured: size of the birefringence 0.38 (CdI2 type, single crystal, at 1000 nm).", "Measured: static permittivity 23.2 (in the basal plane, infrared reflectivity).", "Measured: static permittivity 10 (along c, infrared reflectivity)."], "ground_state": {"method": "r²SCAN+rVV10", "program": "dft", "energy_above_hull_meV_per_atom": 0, "magnetic_order": "none"}, "notes_on_the_results": {"notes": ["Of the 7.38 that the ions add to the mean permittivity, 7.20 comes from the vibration at 147 cm⁻¹ (kinetic energy 57% Sn and 43% Se). The polar vibrations' mean frequency, weighted by what each adds and taken over inverse squares, is 149 cm⁻¹.", "The lowest optical vibration's kinetic energy is 100% Se, and the highest one's 57% Sn and 43% Se.", "The structure's symmetry forbids piezoelectricity.", "The remaining notes are on the crystal's structure and ground state.", "At its size, the gap in r²SCAN+rVV10 is typically 20 to 40% too narrow, by our tests, and can be under half the real one."]}, "run_times": {"this_property": ["r²SCAN+rVV10 finite-difference Γ-point phonons with their ground state (3 atoms, 320 k-points): 13 s on 16 vCPUs (AMD EPYC).", "r²SCAN DFPT permittivity and Born charges with their ground state (3 atoms, 320 k-points, 1,568-point k-mesh for the field's response in a reduced basis): 5.7 min on 4 vCPUs (Intel Xeon).", "Together these used 26 vCPU-minutes."]}}